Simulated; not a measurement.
{"property": "adsorption energy", "adsorbate": "imidazole", "adsorbate_name": "imidazole", "adsorbate_formula": "C3H4N2", "surface": "bare W(110)", "series": ["Adsorption of aromatic rings on bare W(110), changing the ring", "Adsorption of imidazole on the close-packed faces of bare metals, changing the metal", "Adsorption of imidazole on the metals, nitrides and oxides that meet in selective deposition, changing the surface"], "definition": "The energy of the slab with one adsorbate, less those of the relaxed clean slab and the free adsorbate, so that a negative one means binding. It has no zero-point, thermal or spin–orbit term.", "method": "Plane-wave PAW DFT, with a dipole correction and Gaussian smearing of 0.2 eV, extrapolated to none. r²SCAN+rVV10 relaxed the slabs at a cutoff of 570 eV with a Γ-centred 3×3 mesh. rev-vdW-DF2 and vdW-DF2 each relaxed the lowest structure and its references again, with no search of its own (so a looser form may be lower in it) and with the slab scaled to its own lattice, at 510 eV (570 for vdW-DF2). The free adsorbate is in a box, at Γ with 0.01 eV of smearing, relaxed from a conformer that the learned potential OrbMol chose. The DFT code's cutoffs are the middle of a smooth edge, and its single points have its search for lower electronic states. The slab's runs have no spin.", "slab": "The slab was cut from the bulk crystal, with 4 atomic layers. The lowest 2 are held at the bulk's places. Its cell has 64 W, and one adsorbate on one side, which is 0.88 per nm².", "search": "The learned potential PET-MAD with D3 and another learned potential proposed poses from 240 starts and 48 further moves. DFT took a few steps in 10 trials, and went on to relax 3. The search was for the whole molecule, and didn't look for its reactions, whose products may lie much lower. Starts were put in contact, so a barrier may lie between the gas and a structure here.", "known_errors": "Against 16 measured energies of NH₃ and small organic molecules on Cu, Ag, Au and Pt, r²SCAN+rVV10 failed our check. It missed them by 0.22 eV on average (31% of their mean), always binding too strongly, and changes between like cases by 0.22 eV (42%). The other methods' errors in the energies were 11% in rev-vdW-DF2, 34% in vdW-DF2 and 55% in RPBE (4 cases). Against the RPA on its own structures, on Cu, Ru, Mo and TiN, r²SCAN+rVV10 bound molecules more strongly by 0.42 eV on average (44%, in 38 cases), and atoms and radicals by 0.45 eV (12%, in 17). rev-vdW-DF2 did so by 21% and 13%. In 70 random cases, two searches that were at least as thorough as this one differed by over 0.05 eV in five (by up to 1.2 eV, or about 50%), and in a sixth only one of them found a minimum with the molecule whole. So a lower structure is missed in a few per cent or more. In 25 cases, 1.3 to 2 times the area moved the energy by 0.02 eV on average (1%), and 0.19 at most. On ten metallic faces two more held layers moved CO's and O's energies by 0.06 eV on average (2%), and by 0.13 at most.", "adsorption_energy_eV": {"r²SCAN+rVV10": -2.84, "rev-vdW-DF2": -2.52, "vdW-DF2": -1.13}, "agreement": "The 3 functionals agree on the sign. They span 1.71 eV, or 60% of r²SCAN+rVV10's value.", "log10_of_the_desorption_rate_per_s": {"about": "Only an estimate, which takes the binding energy for the barrier. Its prefactor of 1e16 per second is assumed, and could be off by two or three powers of ten. Each 0.1 eV of error in the energy is about another, and r²SCAN+rVV10 mostly binds too strongly, so the true rate is probably higher, and may lie outside the range. A reaction may come first.", "150 °C": {"r²SCAN+rVV10": -18, "range_over_the_functionals": [-18, 3]}, "300 °C": {"r²SCAN+rVV10": -9, "range_over_the_functionals": [-9, 6]}}, "in_r²SCAN+rVV10": {"geometry": {"about": "A bond here is a distance within 0.4 Å of the sum of two covalent radii, or 0.3 Å with H.", "binding": "3 of its C are each bonded to 1 W of the surface; 1 of its N is bonded to 2 W of the surface; 1 of its N is bonded to 1 W of the surface.", "bonds_to_the_surface": {"adsorbate C (which had bonds to 1 C, 1 H and 1 N) to surface W": {"ang": [2.15, 2.25], "bond_index_ICOBI": [0.47, 0.41]}, "adsorbate N (which had bonds to 2 C) to surface W": {"ang": [2.13, 2.27], "bond_index_ICOBI": [0.52, 0.34]}, "adsorbate C (which had bonds to 1 H and 2 N) to surface W": {"ang": [2.21], "bond_index_ICOBI": [0.57]}, "adsorbate N (which had bonds to 2 C and 1 H) to surface W": {"ang": [2.2], "bond_index_ICOBI": [0.42]}}, "height_of_its_lowest_N_over_the_outermost_W_ang": 1.65, "its_most_changed_bonds_free_and_adsorbed_ang": {"C–N": [[1.311, 1.461], [1.361, 1.511], [1.374, 1.487], [1.372, 1.431]], "C–C": [[1.368, 1.464]], "C–H": [[1.078, 1.095], [1.076, 1.088], [1.078, 1.084]]}, "largest_move_in_the_slab_but_for_H_ang": {"W": 0.14}, "shortest_distance_to_its_periodic_images_ang": 7.13}, "parts_of_the_energy_eV": {"straining_the_slab": 0.36, "straining_the_adsorbate": 4.28, "joining_the_two_in_those_shapes": -7.48}, "rVV10's_term_within_the_whole_eV": -0.58, "bader_charges_e": {"net_on_the_adsorbate's_atoms": -1.34, "at_its_closest_bonds_before_and_after": {"adsorbate C (which had bonds to 1 H and 2 N)": [1.07, 0.28], "adsorbate N (which had bonds to 2 C and 1 H)": [-1.3, -1.09], "adsorbate C (which had bonds to 1 C, 1 H and 1 N)": [0.46, 0.12], "adsorbate N (which had bonds to 2 C)": [-1.19, -1.19]}}, "dipole_of_the_free_adsorbate_debye": 3.76, "work_function_clean_and_covered_eV": [4.99, 4.05], "d_band_centre_of_the_clean_site_from_the_fermi_level_eV": {"W": 0.0}, "other_relaxed_structures": [{"binding": "2 of its N are each bonded to 1 W of the surface; 2 of its C are each bonded to 1 W of the surface; 1 of its C is bonded to 2 W of the surface.", "closest_bonds": ["adsorbate N (which had bonds to 2 C) to surface W, 2.08 Å", "adsorbate N (which had bonds to 2 C and 1 H) to surface W, 2.17 Å"], "energy_from_the_same_zero_eV": -2.79}], "structure": {"about": "In Å, from the slab's nearest atom, with z along the outward normal.", "cell_ang": [[10.951, 0.0, 0.0], [-3.65, 10.325, 0.0], [0.0, 0.0, 28.0]], "adsorbate": ["C 0.48 -2.37 2.05", "C 1.68 -3.21 1.98", "N 2.87 -2.33 2.03", "C 2.35 -0.92 1.87", "N 0.93 -1.10 1.58", "H -0.38 -2.47 2.70", "H 1.77 -4.14 2.54", "H 3.44 -2.43 2.87", "H 2.52 -0.35 2.80"], "nearest_atoms_of_the_slab": ["W 0.00 0.00 0.00", "W 0.86 -2.67 -0.05", "W 3.75 -2.60 0.04", "W 2.84 0.05 -0.05", "W 1.87 -5.18 -0.04", "W -1.81 -2.60 -0.08", "W -0.90 -5.20 -0.12", "W 5.53 0.01 -0.10", "W 4.60 -5.15 -0.08", "W 1.88 -1.27 -2.23"]}}, "as_the_other_functionals_relaxed_it": {"rev-vdW-DF2": {"lattice_longer_by_percent": 0.3, "bond_from_its_C_to_W_ang": 2.17}, "vdW-DF2": {"lattice_longer_by_percent": 2.7, "binding": "1 of its N is bonded to 2 W of the surface; 3 of its C are each bonded to 1 W of the surface; 1 of its N is bonded to 1 W of the surface.", "bond_from_its_N_to_W_ang": 2.18}}, "orbital_levels_from_the_vacuum_eV": {"about": "An empty level within 1.2 eV of the vacuum is left out.", "r²SCAN+rVV10": {"free_adsorbate": {"highest_filled": -5.85}}}, "runs_below": "They are those on the slab with its adsorbate, and any that ran out of memory. The references' had like inputs, and are left out with their warnings. The first steps were stopped after six on purpose, which the DFT code can call a failure.", "run_times": ["relaxations with a learned potential, and not DFT (73 atoms): 29 s on one shared H100.", "search for poses with the learned potential PET-MAD-S 1.6.0 and D3 (73 atoms): 755 s on 16 vCPUs (AMD EPYC).", "r²SCAN+rVV10 first steps from several poses in the DFT code, 3 runs (73 atoms): 1,035 to 2,012 s each on 8 vCPUs (AMD EPYC).", "r²SCAN+rVV10 relaxation, 2 runs (73 atoms): 458 to 706 s each on 8 vCPUs (AMD EPYC).", "run in the DFT code that needed more memory, 2 runs: 329 to 661 s each on 8 vCPUs (AMD EPYC).", "r²SCAN+rVV10 single point (73 atoms): 509 s on 16 vCPUs (AMD EPYC).", "r²SCAN+rVV10 single point (73 atoms): 415 s on 8 vCPUs (AMD EPYC).", "rev-vdW-DF2 relaxation (73 atoms): 414 s on 8 vCPUs (AMD EPYC).", "rev-vdW-DF2 single point (73 atoms): 125 s on 8 vCPUs (AMD EPYC).", "vdW-DF2 relaxation (73 atoms): 661 s on 8 vCPUs (AMD EPYC).", "vdW-DF2 single point (73 atoms): 77 s on 16 vCPUs (AMD EPYC)."]}